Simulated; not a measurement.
{"formula": "YCoIn5", "space_group": "P4/mmm", "property": "plasma frequency and Fermi velocity", "method": {"name": "r²SCAN", "program": "The DFT code and BoltzTraP2 26.3.1", "known_error": "In our tests on 28 metals, its plasma frequencies missed the measured ones by 13% in the median and were mostly too high, most of all in the magnets Fe and FeSn, at 1.7 and 2.6 times the measured."}, "notes": ["BoltzTraP2 interpolated the bands from 324 irreducible k-points. The sums over the Fermi surface are at 300 K, without spin–orbit coupling. The plasma frequency is Drude's, unscreened. All electrons are taken to have one mean free path λ, which isn't calculated. Correlations that make electrons heavier are left out.", "The remaining notes are on the crystal's structure and ground state.", "r²SCAN puts the magnetic metals Cr, Fe and Co too low in energy beside many of their compounds, so one that has been made can seem unstable, most of all where that element is among its competing phases."], "structure": {"cell": {"a": 4.545, "c": 7.454}, "sites": [["Y", "1a", 0, 0, 0], ["Co", "1b", 0, 0, 0.5], ["In", "1c", 0.5, 0.5, 0], ["In", "4i", 0, 0.5, 0.3078]], "relaxed_in": "r²SCAN", "starting_structure": "a calculated one from the Materials Project"}, "values": {"plasma_frequency_eV": 4.38, "rms_fermi_velocity_1e5_m_per_s": 7.24, "resistivity_times_mean_free_path_1e-16_ohm_m2": 19.2, "lowest_plasma_frequency_eV": 3.45, "highest_plasma_frequency_eV": 4.77, "resistivity_times_mean_free_path_along_best_axis_1e-16_ohm_m2": 16.5, "resistivity_times_mean_free_path_along_worst_axis_1e-16_ohm_m2": 29.1}, "ground_state": {"method": "r²SCAN", "program": "dft", "energy_above_hull_meV_per_atom": 1, "magnetic_order": "none"}, "notes_on_the_results": {"notes": ["The plasma frequency is 4.77 eV in the ab plane and 3.45 along c, with a root mean square of 4.38.", "The resistivity times λ is 16.5 × 10⁻¹⁶ Ω m² in the ab plane and 29.1 along c, with a harmonic mean of 19.2."]}, "run_times": {"this_property": ["r²SCAN single point with band energies, 2 runs (7 atoms, 294 k-points): 21 s (bands at 63 k-points) and 34 s (bands at 144 k-points) on 4 vCPUs (AMD EPYC).", "r²SCAN single point with band energies, 3 runs (7 atoms, 294 k-points): from 13 s (bands at 324 k-points) to 18 s (bands at 320 k-points) on 16 vCPUs, summing to 44 s.", "BoltzTraP2, band interpolation and Boltzmann transport, 3 runs (7 atoms, 5 bands): from 7 s (324 irreducible k-points) to 8 s (144 irreducible k-points) on 4 vCPUs (AMD EPYC), summing to 23 s.", "Together these used 17 vCPU-minutes."]}}